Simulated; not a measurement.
{"formula": "Ba2BiFeS5", "space_group": "Pnma", "property": "sound speeds, the Debye temperature, and rough estimates of the thermal conductivity", "method": {"name": "Christoffel's equation for sound, starting from the crystal as relaxed in r²SCAN", "program": "dft", "run_in": "r²SCAN", "by_quantity": ["Debye temperature, longitudinal speed of sound, transverse speed of sound: r²SCAN, from the elastic constants"], "in_general": "The elastic constants, from strained cells in the ground state's own method, give the speeds and the Debye temperature. Cahill's model gives the conductivity of a glass, and Slack's formula a rough one for the crystal, with no scattering calculated and the anharmonicity guessed from Poisson's ratio. In our test on 51 measured crystals, with r²SCAN's elastic constants, Slack's was typically off by a factor of 2.6, either way. The ground state's own program gives the stresses. Our own scripts fit the elastic constants to them, and apply the published formulas."}, "values": {"longitudinal_sound_speed_of_a_polycrystal_in_km/s": 3.52, "shear_sound_speed_of_a_polycrystal_in_km/s": 2.02, "Debye_mean_of_the_sound_speeds_in_km/s": 2.22, "highest_sound_speed_in_any_direction_in_km/s": 3.97, "lowest_sound_speed_in_any_direction_in_km/s": 1.54, "acoustic_impedance_of_a_polycrystal_in_MRayl": 16.7, "Debye_temperature_from_the_elastic_constants_in_K": 220, "least_lattice_thermal_conductivity_at_300_K_by_Cahill's_model_in_W/(m_K)": 0.45, "lattice_thermal_conductivity_at_300_K_by_Slack's_formula_in_W/(m_K)": 1.1}, "structure": {"cell": {"a": 12.205, "b": 8.913, "c": 8.989}, "sites": [["Ba", "8d", 0.1769, 0.0085, 0.1161], ["Bi", "4c", 0.4841, 0.25, 0.9683], ["Fe", "4c", 0.4044, 0.25, 0.325], ["S", "4c", 0.004, 0.25, 0.9707], ["S", "4c", 0.2258, 0.25, 0.3811], ["S", "4c", 0.2874, 0.25, 0.8725], ["S", "8d", 0.0555, 0.5467, 0.6806]], "relaxed_in": "r²SCAN", "starting_structure": "a measured one from the Crystallography Open Database"}, "notes_on_the_results": {"notes": ["Sound, from the elastic constants by the DFT code's r²SCAN: in a polycrystal 3.52 km/s lengthwise and 2.02 in shear, from a bulk modulus of 33.0 GPa, a shear modulus of 19.5 GPa and a density of 4.75 g/cm³. Its acoustic impedance is 16.7 MRayl.", "The three waves' speeds in km/s are 3.83, 1.94 and 1.91 along a; 3.77, 2.52 and 1.94 along b; 2.97, 2.52 and 1.91 along c. Over all directions they range from 1.54 to 3.97.", "Debye temperature: 220 K, from a mean speed of 2.22 km/s, which is over the single crystal's directions and weights the slowest waves most.", "Cahill's model gives 0.45 W/(m K) at 300 K for the conductivity that its lattice would have as a glass, which is roughly the least that it could have.", "Slack's formula gives 1.1 W/(m K) at 300 K, for 36 atoms in the primitive cell and a Grüneisen parameter of 1.52, which is only guessed from Poisson's ratio, 0.25. No scattering of phonons was calculated."]}, "run_times": {"this_calculation": ["r²SCAN relaxation in a fixed cell for the elastic constants, 9 runs (72 atoms, 12 k-points, spin-polarised): from 3.1 min to 5.7 min (both of those: 5 steps) on 16 vCPUs, summing to 40 min."]}}